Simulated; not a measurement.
{"formula": "SmScO3", "space_group": "Pnma", "property": "the electronic and static permittivities, Born charges and optical vibrations at Γ", "method": {"name": "the dielectric response, starting from the crystal as relaxed in PBE0", "program": "our DFT code", "run_in": "PBE0", "by_quantity": ["birefringence: PBE0, of the electrons alone, at long wavelengths; in size", "refractive index: PBE0, of the electrons alone, at long wavelengths"], "in_general": "Perturbation theory gives the electronic permittivity and, except in most magnets, the Born charges. Where it can't take the ground state's functional, another stands in. Harmonic vibrations give the ions' part. Against measurements, r²SCAN's electronic permittivity was typically 5% off (HSE06's 2%), at worst 31% high or 66% low, and the top frequency 3%. Across 120 crystals, r²SCAN's static permittivity was typically 4% off below 20, and 21% above. Our DFT code gives the electrons' response and force constants. A repeat uses VASP. Our own scripts take slopes where runs give only forces or Berry phases, impose symmetry and sum rules, find the modes, and apply Gonze and Lee's formulas.", "caveats": ["Our DFT code calculated the response to a field and the vibrations at Γ by perturbation theory in PBE0, for the relaxed crystal. The force constants come from a coarser k-mesh than usual, and are corrected by the change that r²SCAN shows between the two. The field's k-mesh was a little too coarse. So the response is corrected by two thirds of the change that r²SCAN shows from that mesh to a converged one, since HSE06's electronic permittivity changed by about that share in our tests.", "Our PAW files hold the 4f electrons of Sm in the core, as those of a trivalent ion, so its 4f moments and levels are left out unless a method treats that shell by name."]}, "values": {"electronic_permittivity": 4.17, "static_permittivity": 23.2, "refractive_index": 2.042, "birefringence": 0.05, "lowest_optical_vibration_at_Γ_in_cm⁻¹": 88, "highest_vibration_at_Γ_without_the_longitudinal_shift_in_cm⁻¹": 674, "highest_vibration_at_Γ_with_the_longitudinal_shift_in_cm⁻¹": 684}, "structure": {"cell": {"a": 5.761, "b": 7.965, "c": 5.509}, "sites": [["Sm", "4c", 0.0592, 0.25, 0.4823], ["Sc", "4a", 0, 0, 0], ["O", "4c", 0.4533, 0.25, 0.6168], ["O", "8d", 0.1979, 0.5616, 0.6963]], "relaxed_in": "PBE0", "starting_structure": "a measured one from the Crystallography Open Database"}, "notes_on_the_results": {"notes": ["Our DFT code calculated the response to a field and the vibrations at Γ by perturbation theory in PBE0, for the relaxed crystal. The force constants come from a coarser k-mesh than usual, and are corrected by the change that r²SCAN shows between the two. The field's k-mesh was a little too coarse. So the response is corrected by two thirds of the change that r²SCAN shows from that mesh to a converged one, since HSE06's electronic permittivity changed by about that share in our tests. Uncorrected, its mean is 4.14.", "Electronic permittivity ε∞, with the ions held: 4.22 along a, 4.04 along b and 4.25 along c, with a mean of 4.17. Well below the gap and above the vibrations, the mean gives a refractive index of 2.042, and the birefringence is 0.050.", "Born charges in e, as means over directions: Sm +3.88 (principal values +3.56, +3.87 and +4.22), Sc +3.88, O1 −2.60 (principal values −2.99, −2.86 and −1.96), O2 −2.58 (principal values −3.18, −2.43 and −2.13).", "Static permittivity, with the ions free and the cell held: 20.4 along a, 25.5 along b and 23.9 along c, with a mean of 23.2. Of the 19.1 that the ions add to the mean, 4.28 comes from the vibration at 134 cm⁻¹ (kinetic energy 67% O, 21% Sm and 12% Sc), 3.37 from that at 170 cm⁻¹ (55% O, 30% Sm and 16% Sc) and 1.85 from that at 199 cm⁻¹ (42% O, 34% Sm and 25% Sc). The lowest vibration that adds 0.1 or more is at 103 cm⁻¹ (82% Sm and 13% Sc), and adds 0.24. The polar vibrations' mean frequency, weighted by what each adds and taken over inverse squares, is 190 cm⁻¹.", "Optical vibrations at Γ, without the longitudinal shift, run from 88 to 674 cm⁻¹, and number 57. The lowest one's kinetic energy is 78% Sm and 16% O, and the highest one's 100% O. With the field that a long polar wave brings, the highest frequency in any direction is 684 cm⁻¹, and that vibration's kinetic energy is 76% O and 20% Sc."]}, "run_times": {"this_calculation": ["Our DFT code, PBE0 DFPT Γ-point phonons with their ground state (20 atoms, 3×3×3 k-mesh): 16 min on 16 vCPUs (AMD EPYC).", "Our DFT code, r²SCAN DFPT Γ-point phonons with their ground state, 2 runs (20 atoms): 1.7 min (3×3×3 k-mesh) and 1.8 min (36 k-points) on 16 vCPUs (AMD EPYC).", "Our DFT code, PBE0 single point (20 atoms, 12 k-points): 42 s on 16 vCPUs (Intel Xeon).", "Our DFT code, PBE0 DFPT permittivity and Born charges with their ground state (20 atoms, 12 k-points): 2.9 min on 16 vCPUs (AMD EPYC).", "Our DFT code, r²SCAN DFPT permittivity and Born charges with their ground state (20 atoms, 12 k-points): 56 s on 4 vCPUs (AMD EPYC).", "Our DFT code, r²SCAN DFPT permittivity and Born charges with their ground state (20 atoms, 36 k-points, 144-point k-mesh for the field's response in a reduced basis): 65 s on 16 vCPUs (AMD EPYC).", "Together these used 6.5 vCPU-hours."]}}